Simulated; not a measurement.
{"formula": "Rb2KPaCl8", "space_group": "P2/m", "property": "orbital make-up of the electronic states", "method": {"name": "r²SCAN+rVV10, with Löwdin's projections of the states", "program": "our DFT code", "known_error": "In our tests on 61 crystals, our DFT code and VASP agreed within 0.05 eV on a centre and 1 point on a share nine times in ten, but another choice of orbitals often changes a share by 10 to 60% of itself, and typically moves a centre by 0.1 eV, or by 0.3 for an early metal's d and 0.7 for a metal's p."}, "notes": ["Our DFT code projects the states on free atoms' orbitals, made orthogonal by Löwdin's method, and our own script averages over energy, so counts and shares are approximate.", "A shell's centre is the mean energy of the middle 80% of its filled states, over all its element's atoms, and its marks are the means around their 10% and 90% points. Its count includes its share of the bonds, so a formally empty shell has one too.", "Energies are from the valence-band top, and states are counted down to −12 eV, or −17 for Rb 4p, K 3p, Pa 6d and Cl 3p. A shell may have gaps between its marks, so its centre is a mean and needn't be a level. Weight in a distant band can pull a mark far out, and the centre too.", "In reality the 5f states of Pa are much changed by spin–orbit coupling and by correlation, which are left out, so their figures are only a rough guide.", "The shares of the highest filled and the lowest empty state are means over any states that are degenerate with them. Those within 0.3 eV can differ, since a flatter band nearby can outweigh that state.", "The rest of the states lies in shells that aren't named, such as most elements' outer s, or in no orbital, as between the atoms. Most metals' empty p shells aren't projected on, so their neighbours' counts and shares take in part of that weight.", "The d shell of Pa is wide enough to take in part of the neighbours' states, so its weight in the filled states can be too high.", "These states are calculated without spin–orbit coupling, which would split Rb 4p.", "The remaining notes are on the crystal's structure and ground state.", "Few compounds of Pa have been made, so a missing competing phase is likelier than usual.", "Where empty 5f levels set the gap, that in r²SCAN+rVV10 can be far narrower than a hybrid functional's, and we haven't tested it against measurement.", "With spin–orbit coupling a gap in r²SCAN+rVV10 is usually too narrow, so it needn't be nearer the real one than the gap without."], "caution": "The crystal's structure or ground state is in some doubt; see the notes after the results.", "values": {"filled_shells": {"Rb 4p": {"electrons_per_atom": 6.0, "centre_eV": -9.68, "lower_mark_eV": -9.8, "upper_mark_eV": -9.6}, "K 3p": {"electrons_per_atom": 6.0, "centre_eV": -12.37, "lower_mark_eV": -12.6, "upper_mark_eV": -12.2}, "Pa 6d": {"electrons_per_atom": 2.5, "centre_eV": null, "lower_mark_eV": null, "upper_mark_eV": -3.8}, "Pa 5f": {"electrons_per_atom": 1.6, "centre_eV": -3.26, "lower_mark_eV": -3.8, "upper_mark_eV": -2.6}, "Cl 3p": {"electrons_per_atom": 5.4, "centre_eV": -2.8, "lower_mark_eV": -4.6, "upper_mark_eV": -0.6}}, "shares_within_0.3_eV_of_the_valence_band_top_percent": {"Cl 3p": 97, "the rest": 3}, "shares_within_0.3_eV_of_the_conduction_band_bottom_percent": {"Pa 5f": 95, "Cl 3p": 4, "the rest": 1}, "shares_of_the_highest_filled_state_percent": {"Cl 3p": 99, "the rest": 1}, "shares_of_the_lowest_empty_state_percent": {"Pa 5f": 99}}, "structure": {"cell": {"a": 5.659, "b": 9.829, "c": 7.593, "beta": 105.89}, "sites": [["Rb", "2i", 0, 0.2314, 0], ["K", "1g", 0.5, 0, 0.5], ["Pa", "1h", 0.5, 0.5, 0.5], ["Cl", "2m", -0.0504, 0, 0.2591], ["Cl", "2n", 0.0662, 0.5, 0.2847], ["Cl", "4o", 0.422, 0.3081, 0.706]], "relaxed_in": "r²SCAN+rVV10", "starting_structure": "a calculated one from the Alexandria database"}, "ground_state": {"method": "r²SCAN+rVV10", "program": "our DFT code", "energy_above_hull_meV_per_atom": 103, "magnetic_order": "none"}, "notes_on_the_results": {"notes": ["Part of Pa 6d lies far down, among the s bands, which pull its lower mark down to −15.8 eV, and can pull its centre too, which comes out at −6.68 eV, so neither is given as a value.", "The highest energy at which Rb 4p holds most of the states is −9.53 eV, and the next band begins 4.50 eV above that. The highest energy at which K 3p holds most of the states is −12.13 eV, and the next band begins 2.35 eV above that.", "The remaining notes are on the crystal's structure and ground state.", "The crystal's relaxation moved far from the starting structure."]}, "run_times": {"this_property": ["Our DFT code, r²SCAN+rVV10 single point with density of states (12 atoms, 72 k-points, 480-point k-mesh for the density of states): 31 s on 16 vCPUs (Intel Xeon)."]}}